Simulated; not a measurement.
{"material": "amorphous In₈₄Zn₁₆ oxide", "nominal_atomic_percent": {"In": 34.71, "O": 58.68, "Zn": 6.61}, "how_its_cells_were_made": "The learned potential PET-MAD-S 1.6 cooled 6 melts of about 98 atoms (starting temperature 3100 to 3700 K) at 68 to 250 K/ps, with its pressure corrected to DFT's, to 45% of their starting temperature, and then to 300 K in a few ps. VASP, in r²SCAN+rVV10 without spin, then relaxed each glass's atoms and volume at 0 K. Springs kept the hot anions from pairing. So fast a quench leaves more disorder than a real glass has, and the composition may really crystallise or unmix.", "cells": 6, "density": {"method": "The volume that VASP's r²SCAN+rVV10 gave after the learned potential's quench.", "known_error": "It was 4% from the measured density (root mean square) in 45 oxide glasses and dense films.", "g_per_cm3": 6.67}, "thermal_conductivity": {"method": "Calculated by the harmonic theory of Allen and Feldman, in r²SCAN+rVV10 without spin, by our plane-wave PAW DFT code. That relaxed each cell's atoms again at its volume, to 0.003 eV/Å, and found its force constants by perturbation theory, at 500 eV and Γ. They were interpolated to 4×4×4 wavevectors, with the long-ranged forces of the Born charges. A mode's diffusivity sums its couplings to the others by the heat flux, and we gave that sum's delta function a Gaussian's standard deviation of 0.96 to 1 meV, which is four spacings of the lower half of the modes. The modes have Bose–Einstein statistics, and the structure is frozen at every temperature. Anharmonicity, the long free paths of sound waves, any electrons' heat and a film's interfaces are left out.", "known_error": "It usually reads low, and it failed its check on films. For about 55 bulk oxide glasses at room temperature, it gave a median 0.8 of the measured value, and 0.65 to 1.1 for eight in ten. About a quarter of those were measured as diffusivities, which we multiplied by our own heat capacities. For 19 oxide and nitride films the median was 0.8 too, but that range was 0.5 to 1.6, and it predicted the changes between one laboratory's films no better than assuming none. In–Zn and In–Ga–Zn oxides read 0.45 to 0.75, and no oxide of Hf or Zr could be checked. Other temperatures are nearly unchecked, and the cold values can be much lower still, as Si₃N₄'s was at 100 K.", "numerical_tests": "In tests on three to fourteen oxide cells each, other k-points, a higher cutoff or HSE06 moved the value at 300 K by under 2%. Twice the atoms moved Al₂O₃'s by 2%, and SiO₂'s by −1 ± 8%. VASP's force constants, with our own sum, agreed within 3% in two cells.", "cautions": ["Some of these results are doubtful; see the notes after them."], "at_300_k_w_per_m_k": 0.791, "its_standard_error_over_the_cells": 0.007, "by_cell_at_300_k_w_per_m_k": {"1": 0.811, "2": 0.782, "3": 0.811, "4": 0.792, "5": 0.787, "6": 0.764}, "thermal_diffusivity_at_300_k_mm2_per_s": 0.318, "by_temperature_w_per_m_k": {"100 K": 0.455, "150 K": 0.592, "200 K": 0.685, "250 K": 0.748, "300 K": 0.791, "400 K": 0.842, "500 K": 0.869, "600 K": 0.885}, "notes_on_the_results": {"cautions": ["In cells 3, 4 and 5, some interpolated modes away from Γ are imaginary, and are left out."]}}, "minimum_thermal_conductivity": {"method": "Cahill and Pohl's formula, for comparison, with the speeds of sound from Voigt's averages of VASP's r²SCAN+rVV10 elastic constants. For those a learned potential proposed how the ions follow a strain.", "known_error": "For about 75 oxides and nitrides, the value at 300 K was a median 1.0 times the measured one, and 0.7 to 1.6 for eight in ten. Such cells' Young's moduli average about a fifth under the measured ones, so the speeds are probably a tenth low.", "longitudinal_and_transverse_speeds_km_per_s": [4.84, 2.39], "at_300_k_w_per_m_k": 0.86, "at_high_temperature_w_per_m_k": 0.95}, "thermodynamics": {"method": "Our harmonic sums over the same r²SCAN+rVV10 modes of our DFT code, at constant volume.", "known_error": "They weren't checked against measurements. They leave out anharmonicity, expansion, the glass transition and the configurational entropy.", "heat_capacity_j_per_g_k": {"100 K": 0.173, "150 K": 0.248, "200 K": 0.304, "250 K": 0.345, "300 K": 0.373, "400 K": 0.407, "500 K": 0.426, "600 K": 0.437}, "vibrational_entropy_at_300_k_j_per_k_and_mole_of_atoms": 22.9, "zero_point_energy_mev_per_atom": 59.0}, "vibrations": {"method": "Our sums over the same harmonic r²SCAN+rVV10 modes and Allen–Feldman diffusivities of our DFT code, with the cells pooled. A participation ratio is 1 where all atoms share a mode's energy equally.", "known_error": "They weren't checked against measurements. In four cells of various glasses, VASP's wavenumbers agreed within about 5 cm⁻¹ (root mean square). So small a cell describes the lowest band poorly, and overstates a localised mode's participation ratio.", "columns": ["per cent of the modes", "their mean diffusivity in mm²/s", "per cent of the conductivity at 300 K", "their mean participation ratio at Γ", "per cent of the infrared intensity at Γ, by the Born charges of every cell"], "by_wavenumber_per_cm": {"0 to 50": [2.2, 0.813, 7.1, 0.2, 0.3], "50 to 100": [10.4, 0.462, 18.7, 0.29, 1.3], "100 to 150": [12.9, 0.408, 20.1, 0.32, 2.3], "150 to 200": [10.1, 0.371, 13.9, 0.36, 3.8], "200 to 250": [8.3, 0.247, 7.3, 0.36, 5.6], "250 to 300": [6.4, 0.178, 3.8, 0.29, 8.4], "300 to 350": [6.9, 0.212, 4.7, 0.26, 14.3], "350 to 400": [7.1, 0.271, 5.8, 0.27, 18.5], "400 to 450": [7.0, 0.284, 5.6, 0.28, 18.0], "450 to 500": [6.9, 0.268, 4.8, 0.28, 11.6], "500 to 550": [6.9, 0.232, 3.8, 0.27, 5.9], "550 to 600": [6.0, 0.195, 2.5, 0.23, 4.1], "600 to 650": [5.6, 0.137, 1.5, 0.15, 3.8], "650 to 700": [2.5, 0.069, 0.3, 0.08, 1.4], "700 to 750": [0.6, 0.012, 0.0, 0.03, 0.4], "750 to 800": [0.1, 0.009, 0.0, 0.01, 0.1]}}, "dielectric_response": {"method": "Perturbation theory in r²SCAN+rVV10 by our DFT code, on a shifted 2×2×2 mesh, with the ions' part from the harmonic modes at Γ. One soft mode can dominate that part in a cell, so these are medians over every cell.", "known_error": "These weren't themselves checked against measurements. In 356 oxide cells both constants were a median 2% above those of a method in VASP, whose static constant erred by about 25% against measured oxides. That one was 1.6 to 1.8 times too high for five of nine films with much La or Zr, and only 0.4 to 0.6 of the four highest measured constants, those of Nb₂O₅, SrTa₂O₆, LaLuO₃ and a bismuth borate.", "electronic_dielectric_constant": 4.54, "static_dielectric_constant": 16.7, "mean_born_charges_e": {"In": 3.22, "O": -2.15, "Zn": 2.12}}, "notes_on_the_results": {"remarks": ["3 of the 6 melts showed Bragg peaks at first, and ended amorphous only when cooled again, faster."]}, "run_times": ["r²SCAN+rVV10 relaxation, perturbation theory with a field and Allen–Feldman sums in our DFT code, 6 runs (97 to 99 atoms): 500 to 783 s each on 16 vCPUs (AMD EPYC)."]}